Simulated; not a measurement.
{"formula": "VOF3", "space_group": "P2_1/c", "property": "point defect", "of": {"defect": "interstitial H"}, "method": {"name": "r²SCAN+rVV10 supercell at one k-point, searched from several starting structures in PBEsol, corrected for its size, and set against HSE06's band edges", "program": "VASP 6.6.1, with our DFT code for the band edges and the permittivity, and pydefect 0.10.1 for the correction", "known_error": "This sort of defect wasn't checked systematically, but donors' levels deeper than 0.1 eV were 0.4 eV from measured ones on average, and anion vacancies' 0.6 eV; formation energies were 0.5 eV off for Schottky and Frenkel pairs, nearly all in halides, and a like calculation of neutral oxygen vacancies was 0.8 eV off."}, "notes": ["Charges from +1 to −1 were calculated, in a supercell of 80 atoms whose images lie 10.7 Å apart. There, at one mean-value k-point, away from Γ, VASP relaxed twelve defect structures with PBEsol, and then, with r²SCAN+rVV10, the best at each charge that the defect held. A relaxation stops, often at its first step in the second functional, once it is predicted to gain under 4 meV more in the first or 8 meV in the second, and that gain is counted. One that runs out of steps may have up to 50 meV left. The size correction (after Kumagai and Oba) uses a static permittivity of 3.7 to 6.4 by axis.", "Only its likeliest places were calculated, so a lower one may have been missed. Only the nearest neighbours are listed, so longer bonds may be left out. In such a compound of V, HSE06's gap may be too wide as well as too narrow, and the levels' depths err with it. The edges' error also passes into the formation energies of charged states, and of those with a shallow or localised carrier.", "The remaining notes are on the crystal's structure and ground state.", "In our tests on thirteen oxides of pentavalent V, the gap in r²SCAN was from 13% narrower than the measured one to 30% wider, and more often wider."], "caution": "Some of these results are doubtful; see the notes after them.", "values": {"host_band_gap_eV": 5.4, "stable_charges": [1, 0], "transition_levels": [{"charges": "+1/0", "above_valence_band_eV": 3.62, "below_conduction_band_eV": 1.78}], "formation_energy_with_fermi_level_at_valence_band_top_eV": {"+1": -2.93, "0": 0.68}, "formation_energy_with_fermi_level_in_mid_gap_eV": -0.23, "growth_for_these_energies": {"chemical_potentials_from_elements_at_0_K_eV": {"H": -1.21}, "in_equilibrium_with": ["solid VF₄", "solid VOF₂ from our own calculations", "solid (H₃O)VF₆ (structure by analogy)"]}, "unpaired_electrons": {"+1": 0, "0": 1}, "capture_of_a_carrier": {"charge_before": 0, "captures": "hole", "zero_phonon_line_eV": 3.61, "relaxation_energy_eV": 0.57, "mean_phonon_energy_meV": 75, "huang_rhys_factor": 7.6, "classical_barrier_to_nonradiative_capture_eV": 4.08, "emission_peak_if_radiative_eV": 3.05, "emission_width_at_300_K_eV": 0.51}}, "structure": {"cell": {"a": 5.483, "b": 4.991, "c": 9.255, "beta": 91.19}, "sites": [["V", "4e", 0.1746, 0.0836, 0.3758], ["O", "4e", 0.3029, 0.1664, 0.9406], ["F", "4e", 0.0478, 0.2066, 0.2102], ["F", "4e", 0.1537, 0.6365, 0.0458], ["F", "4e", 0.4105, 0.6105, 0.8146]], "relaxed_in": "r²SCAN+rVV10", "starting_structure": "a measured one from the Crystallography Open Database"}, "ground_state": {"method": "r²SCAN+rVV10", "program": "our DFT code", "energy_above_hull_meV_per_atom": 0, "magnetic_order": "none"}, "notes_on_the_results": {"notes": ["Aligned by the mean electrostatic potential, HSE06's valence-band top lies 0.89 eV below r²SCAN+rVV10's, and its conduction-band bottom 0.77 eV above r²SCAN+rVV10's, whose gap is 3.74 eV with the supercell's settings. Unless it is said below, a deep level stays put while those edges move, so its depth changes by that edge's shift.", "At a charge of +1, it has 2 O at 1.15 to 1.29 Å. At a charge of 0, with one unpaired electron and 79% of the atoms' spin on two V, it has 2 O at 1.12 to 1.31 Å.", "By these energies the crystal can't form from F₂ and O₂ at 1000 K and 1 bar (−1.09 eV for F and −1.10 eV for O), so the growth that needs the least of those gases is taken, whether or not it is the best. From H₂ gas at 1000 K and 1 bar, whatever else that would form, H⁺ costs −3.43 eV with the Fermi level at the valence-band top.", "At a charge of 0 the defect can capture a hole from the valence-band top, which frees 3.61 eV. The atoms then move, by 1.8 amu^½ Å in mass-weighted distance, and give 0.57 eV to phonons, so the emission peaks at 3.05 eV. Of that relaxation, 0.30 eV is the correction for the cell's size, mostly for the ions' polarisation beyond it. The motion and its forces are only those within the cell. By the forces that set off that motion, the phonons' mean energy is 75 meV, and so the Huang–Rhys factor is 7.6. That makes the band 0.49 eV wide at half its height in the cold, and 0.51 eV at 300 K. The two states' parabolas cross 4.1 eV up, which is the classical barrier to capture without light. Any error in HSE06's gap passes into these energies. Stiff modes rule the phonons' mean energy, so the Huang–Rhys factor is a lower bound. The hole is taken from its band's edge, though by this method it first traps itself in this crystal, by 1.00 eV, which would lower the zero-phonon line by as much. In our tests in GaN, this method's emission peaks were 0.15 to 0.9 eV too low.", "With the Fermi level at the valence-band top, the formation energy is 7.26 eV at a charge of −1. By these runs that charge is never stable, and in a larger cell the defect may not keep it.", "Steam and hydrogen's other gaseous compounds are counted only as solids at 0 K, so in a crystal that hydrogen reduces easily the true formation energy is higher. With the Fermi level less than 2.93 eV above the valence-band top its energy is below zero, so it would form until it had pushed the Fermi level back."]}, "run_times": {"this_property": ["Our DFT code, r²SCAN single point (20 atoms, 36 k-points): 10 s on 4 vCPUs (AMD EPYC).", "Our DFT code, r²SCAN single point (20 atoms, 150 k-points): 8 s on 16 vCPUs (AMD EPYC).", "Our DFT code, r²SCAN single point with band energies, 2 runs (20 atoms, 36 k-points): 7 s (bands at 46 k-points) and 9 s (bands at 93 k-points) on 16 vCPUs (AMD EPYC).", "Our DFT code, r²SCAN single point with band energies (20 atoms, 72 k-points, bands at 4 k-points): 16 s on 4 vCPUs (AMD EPYC).", "Our DFT code, HSE06 single point with band energies (20 atoms, 24 k-points, bands at 5 k-points): 71 s on 16 vCPUs (AMD EPYC).", "Our DFT code, r²SCAN DFPT Γ-point phonons, permittivity and Born charges with their ground state (20 atoms, 36 k-points, further k-points of its own for the field's response): 46 s on 16 vCPUs (AMD EPYC).", "pydefect, finite-size charge corrections, 14 runs: 2 to 4 s each on 4 vCPUs (AMD EPYC), summing to 37 s.", "Its runs, timed or not, include those on the perfect crystal, and any on an element, but not those behind its hull of competing phases."]}}